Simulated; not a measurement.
{"formula": "Na3DyCl6", "space_group": "P2_1/c", "property": "point defect", "of": {"defect": "Cl vacancy", "site": ["Cl", "4e", 0.2518, 0.6917, 0.4205]}, "method": {"name": "DD-RSH-CAM supercell at one k-point, with the atoms held where r²SCAN+rVV10 left them after a search in PBEsol, and corrected for its size", "program": "VASP 6.6.1, with our DFT code for the band gap and the permittivities, and pydefect 0.10.1 for the correction", "known_error": "Seven anion vacancies' levels were 0.2 eV from measured ones on average."}, "notes": ["Only the nearest neighbours are listed, so longer bonds may be left out.", "The remaining notes are on the crystal's structure and ground state.", "Dy is calculated as trivalent, with its 4f electrons held in the core, so their moment and levels are left out. Its PAW file is pslibrary's, regenerated with an added f projector that was set by agreement with VASP.", "The gap in r²SCAN+rVV10 is usually too narrow, but the 4f levels that are left out, above all Pr's and Tb's, can really lie inside a wide gap, and make the real one narrower still."], "caution": "Some of these results are doubtful; see the notes after them.", "structure": {"cell": {"a": 6.7, "b": 7.226, "c": 11.932, "beta": 122.89}, "sites": [["Na", "2a", 0, 0, 0], ["Na", "4e", 0.2077, 0.0882, 0.7418], ["Dy", "2d", 0.5, 0, 0.5], ["Cl", "4e", 0.1114, 0.1802, 0.4313], ["Cl", "4e", 0.2518, 0.6917, 0.4205], ["Cl", "4e", 0.4052, 0.0625, 0.2576]], "relaxed_in": "r²SCAN+rVV10", "starting_structure": "a measured one from the Crystallography Open Database"}, "values": {"host_band_gap_eV": 8.88, "stable_charges": [1, 0, -1], "transition_levels": [{"charges": "+1/0", "above_valence_band_eV": 6.76, "below_conduction_band_eV": 2.12}, {"charges": "0/-1", "above_valence_band_eV": 7.14, "below_conduction_band_eV": 1.74}]}, "ground_state": {"method": "r²SCAN+rVV10", "program": "our DFT code", "energy_above_hull_meV_per_atom": 7, "magnetic_order_without_4f_moments": "none"}, "notes_on_the_results": {"notes": ["Charges from +1 to −1 were calculated, in a supercell of 60 atoms whose images lie 9.9 Å apart. There, at one mean-value k-point, away from Γ, VASP relaxed nine defect structures with PBEsol, and then, with r²SCAN+rVV10, the best at each charge that the defect held. A relaxation stops, often at its first step in the second functional, once it is predicted to gain under 4 meV more in the first or 8 meV in the second, and that gain is counted. One that runs out of steps may have up to 50 meV left. The size correction (after Kumagai and Oba) uses a static permittivity taken as 7 to 40 by axis. In our DFT code's perturbation theory with r²SCAN a polar vibration is too near zero in frequency to fix the permittivity, and that vibration is taken as real and very soft. Of three sites it is on the one that is lowest at a charge of +1, by 0.00 and 0.13 eV in PBEsol. Its other charges were started only there, and on another site its levels may differ.", "VASP then ran DD-RSH-CAM on three of the defect's structures and on the perfect cell, with the atoms held. Those are the states that were stable in r²SCAN or might become so, and the hybrid hasn't tested any other charge. The valence-band top is the perfect cell's highest level, moved by r²SCAN's step from its k-point to the true top, and the gap of 8.9 eV is DD-RSH-CAM's by our DFT code. The 4f electrons of Dy are held in the core, so any band edge, level or trapping that they would bring is left out. DD-RSH-CAM's share of exact exchange falls from 100% at short range to 37% at long range, which is the inverse of the crystal's electronic permittivity, and is half way between at 0.4 Å.", "As the Fermi level rises through the gap, the defect's charge goes from +1 to 0, then −1. (+1/0) lies 6.76 eV above the valence-band top and 2.12 eV below the conduction-band bottom. (0/−1) lies 7.14 eV above the valence-band top and 1.74 eV below the conduction-band bottom.", "Counting from the valence-band top, the study from r²SCAN+rVV10's energies, in HSE06's gap of 6.8 eV, has (+1/0) at 5.19 eV; (0/−1) at 5.80 eV. That puts (+1/0) 1.57 eV and (0/−1) 0.96 eV below HSE06's conduction-band bottom.", "At a charge of +1, its nearest Dy (at first 2.63 Å away) moves about 0.4 Å outwards, and its 3 nearest Na (at first 2.72 to 3.05 Å away) move by up to 0.5 Å outwards. At a charge of 0, with one unpaired electron and 76% of the atoms' spin on one Dy, its nearest Dy (at first 2.63 Å away) moves about 0.05 Å inwards, and its 3 nearest Na (at first 2.72 to 3.05 Å away) move by up to 0.1 Å outwards and 0.2 Å inwards. At a charge of −1, one Na atom nearby moves 1.2 Å towards the site, and then has 2 Cl at 2.76 to 2.90 Å and 1 Na at 3.36 Å.", "In the study in r²SCAN, the last electron at a charge of −1 is bound hardly more deeply, if at all, than one that traps itself in the perfect crystal, which gains 0.83 eV with its self-interaction avoided. So it may belong or pass to the host, and that charge may not be stable."]}, "run_times": {"this_property": ["Our DFT code, r²SCAN DFPT permittivity and Born charges with their ground state (20 atoms, 24 k-points, 96-point k-mesh for the field's response in a reduced basis): 3.2 min on 16 vCPUs (AMD EPYC).", "Our DFT code, RPA@r²SCAN dielectric matrix at one q-point with its ground state (20 atoms, 2 k-points, 2,024 empty bands, 150 eV screening cutoff): 3.4 min on 16 vCPUs (Intel Xeon).", "Our DFT code, DD-RSH-CAM single point (20 atoms, 12 k-points): 52 s on 16 vCPUs (AMD EPYC).", "Our DFT code, DD-RSH-CAM's screened stand-in single point with band energies (20 atoms, 12 k-points, bands at 3 k-points): 2.6 min on 16 vCPUs (Intel Xeon).", "Our DFT code, r²SCAN single point (20 atoms, 24 k-points): 13 s on 4 vCPUs (Intel Xeon).", "Our DFT code, r²SCAN single point (20 atoms, 90 k-points): 13 s on 16 vCPUs (Intel Xeon).", "Our DFT code, r²SCAN single point with band energies, 2 runs (20 atoms, 24 k-points): 7 s (bands at 51 k-points) and 10 s (bands at 24 k-points) on 16 vCPUs.", "Our DFT code, r²SCAN single point with band energies (20 atoms, 40 k-points, bands at 4 k-points): 23 s on 4 vCPUs (Intel Xeon).", "Our DFT code, HSE06 single point with band energies (20 atoms, 12 k-points, bands at 3 k-points): 85 s on 16 vCPUs (Intel Xeon).", "Our DFT code, r²SCAN DFPT Γ-point phonons, permittivity and Born charges with their ground state (20 atoms, 24 k-points, 96-point k-mesh for the field's response in a reduced basis): 10 min on 16 vCPUs (Intel Xeon).", "pydefect, finite-size charge corrections, 10 runs: 2 to 3 s each on 4 vCPUs (AMD EPYC), summing to 23 s.", "Its runs, timed or not, include those on the perfect crystal, and the semilocal search for the defect's structures."]}}